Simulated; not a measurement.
{"formula": "Ti2Ru3As2", "space_group": "R3m", "property": "electronic permittivity and Born charges", "method": {"name": "HSE06 perturbation theory, with the ions held, on the structure from r²SCAN", "program": "dft", "known_error": "In our tests of HSE06 on 19 crystals without moments, the electronic permittivity was typically 2% from the measured one, and at worst 35% too low."}, "notes": ["The indices and the reflectance, at normal incidence, hold well below the gap and above the vibrations, and the polarisability is by Clausius and Mossotti's relation. A single permittivity is a mean over directions, and the single index and the reflectance follow from the mean electronic permittivity. The principal indices are listed lowest first, and the birefringence is their spread.", "Tensors have x along a and y in the plane of a and b, and a Born tensor is that of the atom at its site's listed position, with a row for each direction of the field. An element's sites are numbered in the structure's order.", "The structure's stability wasn't tested in HSE06."], "caution": "Some of these results are doubtful; see the notes after them.", "values": {"electronic_permittivity": 22.1, "refractive_index": 4.7, "principal_refractive_indices": [4.659, 4.725, 4.725], "birefringence": 0.066, "reflectance_below_the_gap": 0.422, "electronic_polarisability_Å3_per_formula_unit": 22.0, "electronic_permittivity_tensor": [[22.3, 0, 0], [0, 22.3, 0], [0, 0, 21.7]], "born_charges_e": [{"site": "Ti1", "mean": 4.38, "tensor": [[3.66, 0, 0], [0, 3.66, 0], [0, 0, 5.81]]}, {"site": "Ti2", "mean": 5.09, "tensor": [[5.89, 0, 0], [0, 5.89, 0], [0, 0, 3.48]]}, {"site": "Ru1", "mean": -6.79, "tensor": [[-6.76, 0, 0], [0, -6.76, 0], [0, 0, -6.85]]}, {"site": "Ru2", "mean": -7.59, "tensor": [[-7.72, 0, 0], [0, -7.72, 0], [0, 0, -7.33]]}, {"site": "Ru3", "mean": -3.7, "tensor": [[-3.97, 0, 0], [0, -3.97, 0], [0, 0, -3.15]]}, {"site": "As1", "mean": 5.04, "tensor": [[5.7, 0, 0], [0, 5.7, 0], [0, 0, 3.73]]}, {"site": "As2", "mean": 3.56, "tensor": [[3.19, 0, 0], [0, 3.19, 0], [0, 0, 4.31]]}]}, "structure": {"cell": {"a": 4.211, "c": 20.565}, "sites": [["Ti", "3a", 0, 0, 0], ["Ti", "3a", 0, 0, 0.4889], ["Ru", "3a", 0, 0, 0.1227], ["Ru", "3a", 0, 0, 0.6173], ["Ru", "3a", 0, 0, 0.8719], ["As", "3a", 0, 0, 0.2523], ["As", "3a", 0, 0, 0.7403]], "relaxed_in": "r²SCAN", "starting_structure": "a calculated one from the Open Quantum Materials Database"}, "ground_state": {"method": "r²SCAN", "program": "dft", "energy_above_hull_meV_per_atom": 29, "magnetic_order": "none"}, "notes_on_the_results": {"notes": ["Those differ slightly, which adds to the error of any difference between the runs, and can by itself fail a check.", "The field's first k-mesh was too coarse, so HSE06's response is from a finer one.", "Where the gap without exact exchange is narrow or closed, as it is here, HSE06's electronic permittivity can be far off.", "The remaining notes are on the crystal's structure and ground state.", "At its size, the gap in r²SCAN is typically 20 to 40% too narrow, by our tests, and can be under half the real one."]}, "run_times": {"this_property": ["HSE06 single point (7 atoms, 108 k-points): 14 s on 16 vCPUs (AMD EPYC).", "HSE06 DFPT permittivity and Born charges with their ground state (7 atoms, 108 k-points): 10 min on 16 vCPUs (Intel Xeon).", "HSE06 DFPT permittivity and Born charges with their ground state (7 atoms, 256 k-points, further k-points of its own for the field's response): 2.1 min on 32 vCPUs (Intel Xeon).", "Together these used 4.0 vCPU-hours."]}}